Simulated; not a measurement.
{"material": "amorphous Ga₀.₅Mg₀.₅O₀.₉₁N₀.₂₃ on 4H-SiC", "family": "amorphous insulators on GaN and silicon carbide", "design": {"channel": "4H-SiC", "host": "Ga", "guest": "Mg", "share": 0.5, "nitrogen": 0.2}, "what": "one periodic stack of amorphous Ga₀.₅Mg₀.₅O₀.₉₁N₀.₂₃ and 4H-SiC(0001), with two interfaces", "formula": "Ga29Mg29C120H24N15O62Si120", "method": "Quenched from the melt with the learned potential PET-MAD, and partly relaxed in r²SCAN with the channel's inner planes held. The barriers use this stack's line-up, HSE06 edges for the channel, and dielectric-dependent PBE0 edges for the vibrating glass. The channel is two mirrored halves, whose backs are capped with hydrogen and face each other across a gap.", "check_against_measurements": {"summary": "Barriers for holes were compared with 18 photoemission values from three groups, mostly of simple oxides on GaN. A change of insulator within one group's values was 0.63 eV off, against 1.03 eV for predicting no change, but among the metal oxides alone it was hardly better than predicting no change. Barriers for electrons failed the same check (1.6 eV off, no better than no change), and oxynitrides, the interface's own dipole and the other properties are unchecked.", "properties": {"barrier for holes": {"bar": "missed, with an error in a change of 0.63 eV, where 0.5 was allowed and predicting no change gives 1.03", "least_change_taken_as_resolved": "0.65 eV"}}, "failed": {"barrier for electrons": "an error in a change of 1.63 eV, against a bar of 0.50 and 1.60 for predicting no change"}}, "known_limit": "Against 12 measured cases on GaN and SiC, ten of this method's conduction edges were within about 0.8 eV, as often high as low. MgO's was about 3 eV too low, and that of an oxide of Al and Ti 1.5 eV too high. So a change in the barrier for electrons between insulators was no better than predicting none.", "caveats": ["By our own rule, a cell is partly crystallised if its cations' strongest Bragg peak is over half a perfect crystal's. Glassy ones have 0.15 to 0.4 of it, and some lie between.", "The hybrid's gaps of these glasses can miss those of real films by about 2 eV either way. Silica's is 9.9 eV against a measured 8.9 (Afanas'ev and Stesmans, 2000), and MgO's barriers on GaN are 2.3 eV for holes and 0.1 for electrons, against a measured 1.2 and 2.8 (Supardan and colleagues, 2019)."], "why_null": "On GaN, this method put the conduction edge about 3 eV too low for MgO, and 1.5 eV too high for an oxide of Al and Ti, so it gives no barrier for electrons for insulators like those.", "quench_ps": 13.8, "partly_crystallised": false, "strongest_bragg_peak_of_the_cations": 0.347, "barriers_ev": {"electrons": null, "holes": 1.879}, "r2scan_gap_at_one_k_point_ev": 1.147, "largest_force_left_ev_angstrom": 0.08, "structure_from_learned_potential": {"lattice_angstrom": [[9.228, 5.328, 0.0], [-9.228, 5.328, 0.0], [0.0, 0.0, 45.699]], "sites_fractional": [["Si", 0.9989, 0.5021, 0.5995], ["Si", 0.1689, 0.8377, 0.6004], ["Si", 0.0055, 0.0033, 0.6011], ["Si", 0.1668, 0.3385, 0.6008], ["Si", 0.334, 0.6692, 0.6004], ["Si", 0.335, 0.1711, 0.6], ["Si", 0.5, 0.5011, 0.6004], ["Si", 0.6672, 0.8356, 0.5997], ["Si", 0.5035, 0.0049, 0.6008], ["Si", 0.6654, 0.3349, 0.5997], ["Si", 0.8314, 0.669, 0.6007], ["Si", 0.8343, 0.1686, 0.6006], ["C", 0.1676, 0.6695, 0.5865], ["C", 0.3361, 0.0039, 0.5868], ["C", 0.1688, 0.1706, 0.5863], ["C", 0.3352, 0.5038, 0.5864], ["C", 0.5005, 0.837, 0.5866], ["C", 0.5002, 0.3358, 0.586], ["C", 0.6649, 0.6681, 0.5861], ["C", 0.8358, 0.0021, 0.5868], ["C", 0.6681, 0.1689, 0.5864], ["C", 0.832, 0.5017, 0.5861], ["C", 0.0012, 0.8349, 0.5865], ["C", 0.9987, 0.3352, 0.586], ["Si", 0.1667, 0.6671, 0.5449], ["Si", 0.3337, 0.0006, 0.545], ["Si", 0.1669, 0.1672, 0.545], ["Si", 0.3337, 0.5007, 0.545], ["Si", 0.4999, 0.8339, 0.5449], ["Si", 0.4998, 0.3338, 0.5446], ["Si", 0.6662, 0.6668, 0.5448], ["Si", 0.8341, 0.0005, 0.5451], ["Si", 0.667, 0.167, 0.5448], ["Si", 0.833, 0.5003, 0.5448], ["Si", 0.0001, 0.8336, 0.5451], ["Si", 0.9995, 0.3333, 0.5449], ["C", 0.1667, 0.5, 0.5309], ["C", 0.3333, 0.8333, 0.5309], ["C", 0.1667, 1.0, 0.5309], ["C", 0.3333, 0.3333, 0.5309], ["C", 0.5, 0.6667, 0.5309], ["C", 0.5, 0.1667, 0.5309], ["C", 0.6667, 0.5, 0.5309], ["C", 0.8333, 0.8333, 0.5309], ["C", 0.6667, 1.0, 0.5309], ["C", 0.8333, 0.3333, 0.5309], ["C", 0.0, 0.6667, 0.5309], ["C", 0.0, 0.1667, 0.5309], ["Si", 0.1667, 0.5, 0.4895], ["Si", 0.3333, 0.8333, 0.4895], ["Si", 0.1667, 1.0, 0.4895], ["Si", 0.3333, 0.3333, 0.4895], ["Si", 0.5, 0.6667, 0.4895], ["Si", 0.5, 0.1667, 0.4895], ["Si", 0.6667, 0.5, 0.4895], ["Si", 0.8333, 0.8333, 0.4895], ["Si", 0.6667, 1.0, 0.4895], ["Si", 0.8333, 0.3333, 0.4895], ["Si", 0.0, 0.6667, 0.4895], ["Si", 0.0, 0.1667, 0.4895], ["C", 0.1667, 0.6667, 0.4757], ["C", 0.3333, 0.0, 0.4757], ["C", 0.1667, 0.1667, 0.4757], ["C", 0.3333, 0.5, 0.4757], ["C", 0.5, 0.8333, 0.4757], ["C", 0.5, 0.3333, 0.4757], ["C", 0.6667, 0.6667, 0.4757], ["C", 0.8333, 0.0, 0.4757], ["C", 0.6667, 0.1667, 0.4757], ["C", 0.8333, 0.5, 0.4757], ["C", 0.0, 0.8333, 0.4757], ["C", 0.0, 0.3333, 0.4757], ["Si", 0.1667, 0.6667, 0.4344], ["Si", 0.3333, 0.0, 0.4344], ["Si", 0.1667, 0.1667, 0.4344], ["Si", 0.3333, 0.5, 0.4344], ["Si", 0.5, 0.8333, 0.4344], ["Si", 0.5, 0.3333, 0.4344], ["Si", 0.6667, 0.6667, 0.4344], ["Si", 0.8333, 0.0, 0.4344], ["Si", 0.6667, 0.1667, 0.4344], ["Si", 0.8333, 0.5, 0.4344], ["Si", 0.0, 0.8333, 0.4344], ["Si", 0.0, 0.3333, 0.4344], ["C", 1.0, 0.5, 0.4207], ["C", 0.1667, 0.8333, 0.4207], ["C", 0.0, 0.0, 0.4207], ["C", 0.1667, 0.3333, 0.4207], ["C", 0.3333, 0.6667, 0.4207], ["C", 0.3333, 0.1667, 0.4207], ["C", 0.5, 0.5, 0.4207], ["C", 0.6667, 0.8333, 0.4207], ["C", 0.5, 1.0, 0.4207], ["C", 0.6667, 0.3333, 0.4207], ["C", 0.8333, 0.6667, 0.4207], ["C", 0.8333, 0.1667, 0.4207], ["Si", 1.0, 0.5, 0.3793], ["Si", 0.1667, 0.8333, 0.3793], ["Si", 0.0, 0.0, 0.3793], ["Si", 0.1667, 0.3333, 0.3793], ["Si", 0.3333, 0.6667, 0.3793], ["Si", 0.3333, 0.1667, 0.3793], ["Si", 0.5, 0.5, 0.3793], ["Si", 0.6667, 0.8333, 0.3793], ["Si", 0.5, 1.0, 0.3793], ["Si", 0.6667, 0.3333, 0.3793], ["Si", 0.8333, 0.6667, 0.3793], ["Si", 0.8333, 0.1667, 0.3793], ["C", 0.1667, 0.6667, 0.3655], ["C", 0.3333, 0.0, 0.3655], ["C", 0.1667, 0.1667, 0.3655], ["C", 0.3333, 0.5, 0.3655], ["C", 0.5, 0.8333, 0.3655], ["C", 0.5, 0.3333, 0.3655], ["C", 0.6667, 0.6667, 0.3655], ["C", 0.8333, 0.0, 0.3655], ["C", 0.6667, 0.1667, 0.3655], ["C", 0.8333, 0.5, 0.3655], ["C", 0.0, 0.8333, 0.3655], ["C", 0.0, 0.3333, 0.3655], ["H", 0.1667, 0.6667, 0.3421], ["H", 0.3333, 0.0, 0.3421], ["H", 0.1667, 0.1667, 0.3421], ["H", 0.3333, 0.5, 0.3421], ["H", 0.5, 0.8333, 0.3421], ["H", 0.5, 0.3333, 0.3421], ["H", 0.6667, 0.6667, 0.3421], ["H", 0.8333, 0.0, 0.3421], ["H", 0.6667, 0.1667, 0.3421], ["H", 0.8333, 0.5, 0.3421], ["H", 0.0, 0.8333, 0.3421], ["H", 0.0, 0.3333, 0.3421], ["Si", 0.0011, 0.5017, 0.0006], ["Si", 0.1665, 0.8345, 0.9976], ["Si", 0.9934, 0.9921, 0.9972], ["Si", 0.1673, 0.3327, 0.9989], ["Si", 0.3337, 0.6683, 0.0007], ["Si", 0.3358, 0.1679, 0.9996], ["Si", 0.5002, 0.5035, 0.0011], ["Si", 0.6647, 0.8403, 0.0002], ["Si", 0.4996, 0.0023, 0.0002], ["Si", 0.6689, 0.3366, 0.0014], ["Si", 0.831, 0.6655, 0.0013], ["Si", 0.8342, 0.1694, 0.0004], ["C", 0.1662, 0.6688, 0.0133], ["C", 0.3324, 0.0008, 0.0131], ["C", 0.1641, 0.1635, 0.0114], ["C", 0.3308, 0.4982, 0.0142], ["C", 0.4986, 0.8359, 0.0145], ["C", 0.5014, 0.3356, 0.0139], ["C", 0.6656, 0.6715, 0.014], ["C", 0.8345, 0.0028, 0.0132], ["C", 0.6682, 0.169, 0.0141], ["C", 0.8345, 0.5002, 0.0146], ["C", 1.0, 0.8333, 0.0131], ["C", 0.0022, 0.3341, 0.0134], ["Si", 0.1665, 0.6675, 0.0548], ["Si", 0.3327, 0.9997, 0.0547], ["Si", 0.1658, 0.1657, 0.0542], ["Si", 0.3324, 0.4993, 0.0552], ["Si", 0.4997, 0.8338, 0.0553], ["Si", 0.5002, 0.3335, 0.0553], ["Si", 0.6663, 0.6679, 0.0552], ["Si", 0.8338, 0.0004, 0.0548], ["Si", 0.667, 0.1669, 0.0553], ["Si", 0.8337, 0.5, 0.0556], ["Si", 0.0006, 0.834, 0.0546], ["Si", 0.0008, 0.3334, 0.055], ["C", 0.1667, 0.5, 0.0688], ["C", 0.3333, 0.8333, 0.0688], ["C", 0.1667, 1.0, 0.0688], ["C", 0.3333, 0.3333, 0.0688], ["C", 0.5, 0.6667, 0.0688], ["C", 0.5, 0.1667, 0.0688], ["C", 0.6667, 0.5, 0.0688], ["C", 0.8333, 0.8333, 0.0688], ["C", 0.6667, 1.0, 0.0688], ["C", 0.8333, 0.3333, 0.0688], ["C", 0.0, 0.6667, 0.0688], ["C", 0.0, 0.1667, 0.0688], ["Si", 0.1667, 0.5, 0.1102], ["Si", 0.3333, 0.8333, 0.1102], ["Si", 0.1667, 1.0, 0.1102], ["Si", 0.3333, 0.3333, 0.1102], ["Si", 0.5, 0.6667, 0.1102], ["Si", 0.5, 0.1667, 0.1102], ["Si", 0.6667, 0.5, 0.1102], ["Si", 0.8333, 0.8333, 0.1102], ["Si", 0.6667, 1.0, 0.1102], ["Si", 0.8333, 0.3333, 0.1102], ["Si", 0.0, 0.6667, 0.1102], ["Si", 0.0, 0.1667, 0.1102], ["C", 0.1667, 0.6667, 0.124], ["C", 0.3333, 0.0, 0.124], ["C", 0.1667, 0.1667, 0.124], ["C", 0.3333, 0.5, 0.124], ["C", 0.5, 0.8333, 0.124], ["C", 0.5, 0.3333, 0.124], ["C", 0.6667, 0.6667, 0.124], ["C", 0.8333, 0.0, 0.124], ["C", 0.6667, 0.1667, 0.124], ["C", 0.8333, 0.5, 0.124], ["C", 0.0, 0.8333, 0.124], ["C", 0.0, 0.3333, 0.124], ["Si", 0.1667, 0.6667, 0.1653], ["Si", 0.3333, 0.0, 0.1653], ["Si", 0.1667, 0.1667, 0.1653], ["Si", 0.3333, 0.5, 0.1653], ["Si", 0.5, 0.8333, 0.1653], ["Si", 0.5, 0.3333, 0.1653], ["Si", 0.6667, 0.6667, 0.1653], ["Si", 0.8333, 0.0, 0.1653], ["Si", 0.6667, 0.1667, 0.1653], ["Si", 0.8333, 0.5, 0.1653], ["Si", 0.0, 0.8333, 0.1653], ["Si", 0.0, 0.3333, 0.1653], ["C", 1.0, 0.5, 0.1789], ["C", 0.1667, 0.8333, 0.1789], ["C", 0.0, 0.0, 0.1789], ["C", 0.1667, 0.3333, 0.1789], ["C", 0.3333, 0.6667, 0.1789], ["C", 0.3333, 0.1667, 0.1789], ["C", 0.5, 0.5, 0.1789], ["C", 0.6667, 0.8333, 0.1789], ["C", 0.5, 1.0, 0.1789], ["C", 0.6667, 0.3333, 0.1789], ["C", 0.8333, 0.6667, 0.1789], ["C", 0.8333, 0.1667, 0.1789], ["Si", 1.0, 0.5, 0.2204], ["Si", 0.1667, 0.8333, 0.2204], ["Si", 0.0, 0.0, 0.2204], ["Si", 0.1667, 0.3333, 0.2204], ["Si", 0.3333, 0.6667, 0.2204], ["Si", 0.3333, 0.1667, 0.2204], ["Si", 0.5, 0.5, 0.2204], ["Si", 0.6667, 0.8333, 0.2204], ["Si", 0.5, 1.0, 0.2204], ["Si", 0.6667, 0.3333, 0.2204], ["Si", 0.8333, 0.6667, 0.2204], ["Si", 0.8333, 0.1667, 0.2204], ["C", 0.1667, 0.6667, 0.2342], ["C", 0.3333, 0.0, 0.2342], ["C", 0.1667, 0.1667, 0.2342], ["C", 0.3333, 0.5, 0.2342], ["C", 0.5, 0.8333, 0.2342], ["C", 0.5, 0.3333, 0.2342], ["C", 0.6667, 0.6667, 0.2342], ["C", 0.8333, 0.0, 0.2342], ["C", 0.6667, 0.1667, 0.2342], ["C", 0.8333, 0.5, 0.2342], ["C", 0.0, 0.8333, 0.2342], ["C", 0.0, 0.3333, 0.2342], ["H", 0.1667, 0.6667, 0.2576], ["H", 0.3333, 0.0, 0.2576], ["H", 0.1667, 0.1667, 0.2576], ["H", 0.3333, 0.5, 0.2576], ["H", 0.5, 0.8333, 0.2576], ["H", 0.5, 0.3333, 0.2576], ["H", 0.6667, 0.6667, 0.2576], ["H", 0.8333, 0.0, 0.2576], ["H", 0.6667, 0.1667, 0.2576], ["H", 0.8333, 0.5, 0.2576], ["H", 0.0, 0.8333, 0.2576], ["H", 0.0, 0.3333, 0.2576], ["O", 0.3374, 0.6639, 0.9657], ["O", 0.1777, 0.8454, 0.6365], ["O", 0.998, 0.4892, 0.9645], ["O", 0.6575, 0.8568, 0.9644], ["Mg", 0.8432, 0.0071, 0.6616], ["Ga", 0.5303, 0.0716, 0.8265], ["Ga", 0.8502, 0.2186, 0.8169], ["Ga", 0.9753, 0.8329, 0.6586], ["O", 0.6954, 0.5621, 0.8605], ["N", 0.0172, 0.008, 0.6388], ["N", 0.3291, 0.5087, 0.7591], ["Ga", 0.1075, 0.7645, 0.7704], ["Mg", 0.1626, 0.6702, 0.6579], ["N", 0.6658, 0.0014, 0.6926], ["O", 0.3514, 0.5261, 0.9166], ["Mg", 0.979, 0.0105, 0.7669], ["Ga", 0.2012, 0.9175, 0.8569], ["Ga", 0.5118, 0.154, 0.7664], ["O", 0.6314, 0.1619, 0.8592], ["N", 0.0217, 0.7398, 0.8448], ["Mg", 0.3565, 0.6768, 0.8909], ["O", 0.5023, 0.6575, 0.6836], ["O", 0.8254, 0.8461, 0.7988], ["Mg", 0.6576, 0.8947, 0.7762], ["O", 0.3525, 0.1867, 0.9636], ["Mg", 0.3288, 0.7046, 0.7615], ["O", 0.662, 0.8359, 0.636], ["O", 0.9698, 0.9721, 0.9612], ["N", 0.2751, 0.9791, 0.8962], ["Mg", 0.0305, 0.5546, 0.8856], ["Ga", 0.5134, 0.2256, 0.9393], ["O", 0.5209, 0.8094, 0.7402], ["O", 0.6497, 0.315, 0.7509], ["O", 0.5201, 0.189, 0.6849], ["N", 0.1675, 0.7144, 0.7371], ["O", 0.6727, 0.0703, 0.8017], ["Mg", 0.3422, 0.0193, 0.6623], ["N", 0.1647, 0.3462, 0.6373], ["O", 0.5034, 0.4979, 0.6372], ["Mg", 0.0033, 0.3475, 0.6621], ["O", 0.5107, 0.0108, 0.6376], ["O", 0.1951, 0.007, 0.6963], ["Ga", 0.8427, 0.7591, 0.9362], ["O", 0.0311, 0.2682, 0.8007], ["N", 0.1486, 0.5415, 0.8484], ["O", 0.0174, 0.1698, 0.6892], ["O", 0.6928, 0.6921, 0.7391], ["Mg", 0.797, 0.2036, 0.886], ["O", 0.3096, 0.3734, 0.8202], ["N", 0.9584, 0.7343, 0.9091], ["O", 0.677, 0.3396, 0.9644], ["O", 0.0926, 0.1419, 0.8997], ["Mg", 0.1774, 0.5324, 0.9407], ["O", 0.8643, 0.5306, 0.7289], ["Mg", 0.484, 0.0182, 0.8887], ["Mg", 0.7614, 0.6572, 0.7752], ["Ga", 0.0423, 0.52, 0.719], ["O", 0.794, 0.0444, 0.9111], ["O", 0.3412, 0.1772, 0.6368], ["N", 0.9832, 0.3615, 0.7456], ["O", 0.5035, 0.7288, 0.8026], ["O", 0.1503, 0.5218, 0.6867], ["Ga", 0.1369, 0.3509, 0.7611], ["O", 0.3341, 0.674, 0.6366], ["Mg", 0.187, 0.1717, 0.7131], ["O", 0.1682, 0.8386, 0.9624], ["Mg", 0.4831, 0.6058, 0.7255], ["Ga", 0.1537, 0.8186, 0.9224], ["Ga", 0.6389, 0.0022, 0.939], ["O", 0.3228, 0.3153, 0.6837], ["Ga", 0.0332, 0.5914, 0.8211], ["O", 0.208, 0.7073, 0.7974], ["O", 0.8275, 0.1641, 0.6371], ["O", 0.6571, 0.3302, 0.6359], ["Ga", 0.8724, 0.7177, 0.8731], ["Mg", 0.5085, 0.6856, 0.9431], ["N", 0.4353, 0.315, 0.912], ["Mg", 0.816, 0.6596, 0.7087], ["Mg", 0.3509, 0.7212, 0.8289], ["O", 0.9311, 0.1968, 0.8534], ["O", 0.0164, 0.7107, 0.6832], ["O", 0.1685, 0.3314, 0.9611], ["Mg", 0.4987, 0.8301, 0.6609], ["O", 0.8314, 0.8716, 0.8623], ["O", 0.9241, 0.3786, 0.9088], ["N", 0.8221, 0.6685, 0.6378], ["Ga", 0.179, 0.837, 0.7073], ["Ga", 0.4978, 0.9422, 0.7157], ["O", 0.9965, 0.505, 0.6355], ["N", 0.8185, 0.8239, 0.6856], ["Mg", 0.856, 0.4297, 0.7664], ["Ga", 0.9938, 0.8709, 0.8176], ["Ga", 0.6724, 0.1631, 0.6645], ["O", 0.3479, 0.8583, 0.6867], ["O", 0.1631, 0.1863, 0.7576], ["Ga", 0.7013, 0.3568, 0.7101], ["O", 0.1918, 0.6727, 0.9104], ["Ga", 0.8352, 0.3426, 0.9442], ["Ga", 0.6645, 0.6776, 0.6595], ["O", 0.4952, 0.5091, 0.9654], ["O", 0.5094, 0.8643, 0.91], ["Mg", 0.6737, 0.8532, 0.8899], ["O", 0.835, 0.1774, 0.9633], ["Mg", 0.6709, 0.4254, 0.828], ["N", 0.8242, 0.3209, 0.6867], ["N", 0.1321, 0.0443, 0.8394], ["Ga", 0.1461, 0.3795, 0.8325], ["O", 0.6582, 0.4821, 0.6868], ["O", 0.8174, 0.6461, 0.9667], ["O", 0.926, 0.6273, 0.7871], ["Ga", 0.9949, 0.0643, 0.8638], ["Ga", 0.3481, 0.379, 0.9408], ["Mg", 0.828, 0.4939, 0.6572], ["O", 0.4182, 0.9901, 0.7476], ["Ga", 0.4927, 0.3345, 0.6639], ["Ga", 0.1566, 0.1891, 0.6561], ["O", 0.4617, 0.177, 0.8042], ["Ga", 0.728, 0.8731, 0.7155], ["Mg", 0.3192, 0.5018, 0.6643], ["O", 0.8409, 0.3916, 0.8154], ["Mg", 0.873, 0.1872, 0.7162], ["Mg", 0.5351, 0.5337, 0.8895], ["Mg", 0.2533, 0.1715, 0.8027], ["O", 0.3761, 0.9112, 0.8449], ["Mg", 0.9717, 0.1232, 0.9357], ["Ga", 0.2673, 0.1478, 0.9001], ["O", 0.6294, 0.1685, 0.919], ["O", 0.6699, 0.7041, 0.9163], ["O", 0.5087, 0.0184, 0.9647], ["O", 0.8201, 0.0073, 0.7463], ["O", 0.106, 0.9304, 0.7825], ["O", 0.5072, 0.6915, 0.8637], ["Ga", 0.4323, 0.5228, 0.7926], ["O", 0.6077, 0.5359, 0.8029], ["Mg", 0.6496, 0.7145, 0.832]]}, "structure_after_r2scan": {"lattice_angstrom": [[9.228, 5.328, 0.0], [-9.228, 5.328, 0.0], [0.0, 0.0, 45.699]], "sites_fractional": [["Si", 0.9988, 0.499, 0.5992], ["Si", 0.1684, 0.8344, 0.6001], ["Si", 0.0054, 0.0001, 0.6007], ["Si", 0.1668, 0.3352, 0.6004], ["Si", 0.334, 0.6661, 0.6], ["Si", 0.335, 0.168, 0.5995], ["Si", 0.5, 0.4984, 0.6], ["Si", 0.6673, 0.8329, 0.5994], ["Si", 0.5033, 0.0018, 0.6005], ["Si", 0.6654, 0.3322, 0.5994], ["Si", 0.8318, 0.6663, 0.6003], ["Si", 0.8338, 0.1657, 0.6003], ["C", 0.1674, 0.6668, 0.5864], ["C", 0.3358, 0.001, 0.5867], ["C", 0.1687, 0.1679, 0.5861], ["C", 0.3351, 0.5011, 0.5862], ["C", 0.5007, 0.8344, 0.5865], ["C", 0.5003, 0.3333, 0.5859], ["C", 0.6652, 0.6658, 0.586], ["C", 0.8356, 0.9998, 0.5868], ["C", 0.6679, 0.1666, 0.5864], ["C", 0.8322, 0.4993, 0.586], ["C", 0.0012, 0.8324, 0.5863], ["C", 0.9987, 0.3325, 0.586], ["Si", 0.1667, 0.6666, 0.5449], ["Si", 0.3337, 0.0001, 0.5449], ["Si", 0.1669, 0.1668, 0.5449], ["Si", 0.3338, 0.5002, 0.5449], ["Si", 0.4999, 0.8335, 0.5449], ["Si", 0.4998, 0.3334, 0.5446], ["Si", 0.6661, 0.6663, 0.5448], ["Si", 0.8341, 0.0, 0.545], ["Si", 0.667, 0.1666, 0.5448], ["Si", 0.833, 0.4998, 0.5448], ["Si", 0.0002, 0.8331, 0.545], ["Si", 0.9994, 0.3328, 0.5448], ["C", 0.1667, 0.5, 0.5309], ["C", 0.3333, 0.8333, 0.5309], ["C", 0.1667, 1.0, 0.5309], ["C", 0.3333, 0.3333, 0.5309], ["C", 0.5, 0.6667, 0.5309], ["C", 0.5, 0.1667, 0.5309], ["C", 0.6667, 0.5, 0.5309], ["C", 0.8333, 0.8333, 0.5309], ["C", 0.6667, 1.0, 0.5309], ["C", 0.8333, 0.3333, 0.5309], ["C", 0.0, 0.6667, 0.5309], ["C", 0.0, 0.1667, 0.5309], ["Si", 0.1667, 0.5, 0.4895], ["Si", 0.3333, 0.8333, 0.4895], ["Si", 0.1667, 1.0, 0.4895], ["Si", 0.3333, 0.3333, 0.4895], ["Si", 0.5, 0.6667, 0.4895], ["Si", 0.5, 0.1667, 0.4895], ["Si", 0.6667, 0.5, 0.4895], ["Si", 0.8333, 0.8333, 0.4895], ["Si", 0.6667, 1.0, 0.4895], ["Si", 0.8333, 0.3333, 0.4895], ["Si", 0.0, 0.6667, 0.4895], ["Si", 0.0, 0.1667, 0.4895], ["C", 0.1667, 0.6667, 0.4757], ["C", 0.3333, 0.0, 0.4757], ["C", 0.1667, 0.1667, 0.4757], ["C", 0.3333, 0.5, 0.4757], ["C", 0.5, 0.8333, 0.4757], ["C", 0.5, 0.3333, 0.4757], ["C", 0.6667, 0.6667, 0.4757], ["C", 0.8333, 0.0, 0.4757], ["C", 0.6667, 0.1667, 0.4757], ["C", 0.8333, 0.5, 0.4757], ["C", 0.0, 0.8333, 0.4757], ["C", 0.0, 0.3333, 0.4757], ["Si", 0.1667, 0.6667, 0.4344], ["Si", 0.3333, 0.0, 0.4344], ["Si", 0.1667, 0.1667, 0.4344], ["Si", 0.3333, 0.5, 0.4344], ["Si", 0.5, 0.8333, 0.4344], ["Si", 0.5, 0.3333, 0.4344], ["Si", 0.6667, 0.6667, 0.4344], ["Si", 0.8333, 0.0, 0.4344], ["Si", 0.6667, 0.1667, 0.4344], ["Si", 0.8333, 0.5, 0.4344], ["Si", 0.0, 0.8333, 0.4344], ["Si", 0.0, 0.3333, 0.4344], ["C", 1.0, 0.5, 0.4207], ["C", 0.1667, 0.8333, 0.4207], ["C", 0.0, 0.0, 0.4207], ["C", 0.1667, 0.3333, 0.4207], ["C", 0.3333, 0.6667, 0.4207], ["C", 0.3333, 0.1667, 0.4207], ["C", 0.5, 0.5, 0.4207], ["C", 0.6667, 0.8333, 0.4207], ["C", 0.5, 1.0, 0.4207], ["C", 0.6667, 0.3333, 0.4207], ["C", 0.8333, 0.6667, 0.4207], ["C", 0.8333, 0.1667, 0.4207], ["Si", 1.0, 0.5, 0.3793], ["Si", 0.1667, 0.8333, 0.3793], ["Si", 0.0, 0.0, 0.3793], ["Si", 0.1667, 0.3333, 0.3793], ["Si", 0.3333, 0.6667, 0.3793], ["Si", 0.3333, 0.1667, 0.3793], ["Si", 0.5, 0.5, 0.3793], ["Si", 0.6667, 0.8333, 0.3793], ["Si", 0.5, 1.0, 0.3793], ["Si", 0.6667, 0.3333, 0.3793], ["Si", 0.8333, 0.6667, 0.3793], ["Si", 0.8333, 0.1667, 0.3793], ["C", 0.1667, 0.6667, 0.3655], ["C", 0.3333, 0.0, 0.3655], ["C", 0.1667, 0.1667, 0.3655], ["C", 0.3333, 0.5, 0.3655], ["C", 0.5, 0.8333, 0.3655], ["C", 0.5, 0.3333, 0.3655], ["C", 0.6667, 0.6667, 0.3655], ["C", 0.8333, 0.0, 0.3655], ["C", 0.6667, 0.1667, 0.3655], ["C", 0.8333, 0.5, 0.3655], ["C", 0.0, 0.8333, 0.3655], ["C", 0.0, 0.3333, 0.3655], ["H", 0.1667, 0.6667, 0.3421], ["H", 0.3333, 0.0, 0.3421], ["H", 0.1667, 0.1667, 0.3421], ["H", 0.3333, 0.5, 0.3421], ["H", 0.5, 0.8333, 0.3421], ["H", 0.5, 0.3333, 0.3421], ["H", 0.6667, 0.6667, 0.3421], ["H", 0.8333, 0.0, 0.3421], ["H", 0.6667, 0.1667, 0.3421], ["H", 0.8333, 0.5, 0.3421], ["H", 0.0, 0.8333, 0.3421], ["H", 0.0, 0.3333, 0.3421], ["Si", 0.0003, 0.5001, 0.0003], ["Si", 0.1653, 0.8321, 0.9975], ["Si", 0.9923, 0.99, 0.9974], ["Si", 0.1661, 0.3308, 0.9989], ["Si", 0.3333, 0.6669, 0.0004], ["Si", 0.3337, 0.1657, 0.9998], ["Si", 0.4995, 0.5011, 0.0011], ["Si", 0.6638, 0.8381, 0.0001], ["Si", 0.4981, 0.0008, 0.9999], ["Si", 0.6678, 0.3347, 0.001], ["Si", 0.8301, 0.6636, 0.0009], ["Si", 0.8329, 0.1673, 0.0002], ["C", 0.1657, 0.6669, 0.0131], ["C", 0.3311, 0.999, 0.013], ["C", 0.1628, 0.1619, 0.0114], ["C", 0.3304, 0.497, 0.0139], ["C", 0.4979, 0.8347, 0.0141], ["C", 0.5005, 0.3336, 0.0137], ["C", 0.665, 0.6697, 0.0137], ["C", 0.8334, 0.0011, 0.013], ["C", 0.6669, 0.1672, 0.0138], ["C", 0.8335, 0.4985, 0.0142], ["C", 0.999, 0.8313, 0.0129], ["C", 0.0008, 0.3325, 0.0131], ["Si", 0.1663, 0.667, 0.0547], ["Si", 0.3325, 0.9993, 0.0546], ["Si", 0.1654, 0.1652, 0.0542], ["Si", 0.3322, 0.499, 0.0551], ["Si", 0.4995, 0.8336, 0.0552], ["Si", 0.5002, 0.3332, 0.0552], ["Si", 0.6661, 0.6677, 0.0551], ["Si", 0.8335, 0.0001, 0.0548], ["Si", 0.6668, 0.1666, 0.0552], ["Si", 0.8336, 0.4996, 0.0553], ["Si", 0.0003, 0.8335, 0.0545], ["Si", 0.0005, 0.3331, 0.0549], ["C", 0.1667, 0.5, 0.0688], ["C", 0.3333, 0.8333, 0.0688], ["C", 0.1667, 1.0, 0.0688], ["C", 0.3333, 0.3333, 0.0688], ["C", 0.5, 0.6667, 0.0688], ["C", 0.5, 0.1667, 0.0688], ["C", 0.6667, 0.5, 0.0688], ["C", 0.8333, 0.8333, 0.0688], ["C", 0.6667, 1.0, 0.0688], ["C", 0.8333, 0.3333, 0.0688], ["C", 0.0, 0.6667, 0.0688], ["C", 0.0, 0.1667, 0.0688], ["Si", 0.1667, 0.5, 0.1102], ["Si", 0.3333, 0.8333, 0.1102], ["Si", 0.1667, 1.0, 0.1102], ["Si", 0.3333, 0.3333, 0.1102], ["Si", 0.5, 0.6667, 0.1102], ["Si", 0.5, 0.1667, 0.1102], ["Si", 0.6667, 0.5, 0.1102], ["Si", 0.8333, 0.8333, 0.1102], ["Si", 0.6667, 1.0, 0.1102], ["Si", 0.8333, 0.3333, 0.1102], ["Si", 0.0, 0.6667, 0.1102], ["Si", 0.0, 0.1667, 0.1102], ["C", 0.1667, 0.6667, 0.124], ["C", 0.3333, 0.0, 0.124], ["C", 0.1667, 0.1667, 0.124], ["C", 0.3333, 0.5, 0.124], ["C", 0.5, 0.8333, 0.124], ["C", 0.5, 0.3333, 0.124], ["C", 0.6667, 0.6667, 0.124], ["C", 0.8333, 0.0, 0.124], ["C", 0.6667, 0.1667, 0.124], ["C", 0.8333, 0.5, 0.124], ["C", 0.0, 0.8333, 0.124], ["C", 0.0, 0.3333, 0.124], ["Si", 0.1667, 0.6667, 0.1653], ["Si", 0.3333, 0.0, 0.1653], ["Si", 0.1667, 0.1667, 0.1653], ["Si", 0.3333, 0.5, 0.1653], ["Si", 0.5, 0.8333, 0.1653], ["Si", 0.5, 0.3333, 0.1653], ["Si", 0.6667, 0.6667, 0.1653], ["Si", 0.8333, 0.0, 0.1653], ["Si", 0.6667, 0.1667, 0.1653], ["Si", 0.8333, 0.5, 0.1653], ["Si", 0.0, 0.8333, 0.1653], ["Si", 0.0, 0.3333, 0.1653], ["C", 1.0, 0.5, 0.1789], ["C", 0.1667, 0.8333, 0.1789], ["C", 0.0, 0.0, 0.1789], ["C", 0.1667, 0.3333, 0.1789], ["C", 0.3333, 0.6667, 0.1789], ["C", 0.3333, 0.1667, 0.1789], ["C", 0.5, 0.5, 0.1789], ["C", 0.6667, 0.8333, 0.1789], ["C", 0.5, 1.0, 0.1789], ["C", 0.6667, 0.3333, 0.1789], ["C", 0.8333, 0.6667, 0.1789], ["C", 0.8333, 0.1667, 0.1789], ["Si", 1.0, 0.5, 0.2204], ["Si", 0.1667, 0.8333, 0.2204], ["Si", 0.0, 0.0, 0.2204], ["Si", 0.1667, 0.3333, 0.2204], ["Si", 0.3333, 0.6667, 0.2204], ["Si", 0.3333, 0.1667, 0.2204], ["Si", 0.5, 0.5, 0.2204], ["Si", 0.6667, 0.8333, 0.2204], ["Si", 0.5, 1.0, 0.2204], ["Si", 0.6667, 0.3333, 0.2204], ["Si", 0.8333, 0.6667, 0.2204], ["Si", 0.8333, 0.1667, 0.2204], ["C", 0.1667, 0.6667, 0.2342], ["C", 0.3333, 0.0, 0.2342], ["C", 0.1667, 0.1667, 0.2342], ["C", 0.3333, 0.5, 0.2342], ["C", 0.5, 0.8333, 0.2342], ["C", 0.5, 0.3333, 0.2342], ["C", 0.6667, 0.6667, 0.2342], ["C", 0.8333, 0.0, 0.2342], ["C", 0.6667, 0.1667, 0.2342], ["C", 0.8333, 0.5, 0.2342], ["C", 0.0, 0.8333, 0.2342], ["C", 0.0, 0.3333, 0.2342], ["H", 0.1667, 0.6667, 0.2576], ["H", 0.3333, 0.0, 0.2576], ["H", 0.1667, 0.1667, 0.2576], ["H", 0.3333, 0.5, 0.2576], ["H", 0.5, 0.8333, 0.2576], ["H", 0.5, 0.3333, 0.2576], ["H", 0.6667, 0.6667, 0.2576], ["H", 0.8333, 0.0, 0.2576], ["H", 0.6667, 0.1667, 0.2576], ["H", 0.8333, 0.5, 0.2576], ["H", 0.0, 0.8333, 0.2576], ["H", 0.0, 0.3333, 0.2576], ["O", 0.3386, 0.6625, 0.9652], ["O", 0.1761, 0.8392, 0.6364], ["O", 0.9984, 0.4869, 0.964], ["O", 0.6565, 0.8523, 0.9641], ["Mg", 0.8454, 0.0009, 0.6612], ["Ga", 0.5249, 0.0505, 0.8264], ["Ga", 0.8445, 0.1976, 0.8169], ["Ga", 0.9785, 0.8276, 0.6585], ["O", 0.6926, 0.5487, 0.8606], ["N", 0.0184, 0.0025, 0.6385], ["N", 0.3287, 0.4877, 0.7583], ["Ga", 0.1121, 0.7505, 0.7707], ["Mg", 0.1634, 0.6633, 0.6575], ["N", 0.6644, 0.9928, 0.6924], ["O", 0.3519, 0.5169, 0.9167], ["Mg", 0.9749, 0.9918, 0.7668], ["Ga", 0.1968, 0.9008, 0.8577], ["Ga", 0.5102, 0.1386, 0.7662], ["O", 0.627, 0.1506, 0.8584], ["N", 0.0182, 0.721, 0.8454], ["Mg", 0.3572, 0.6695, 0.8916], ["O", 0.5044, 0.652, 0.6833], ["O", 0.8225, 0.8244, 0.7983], ["Mg", 0.656, 0.8715, 0.7759], ["O", 0.3485, 0.1821, 0.9637], ["Mg", 0.3269, 0.683, 0.7613], ["O", 0.6638, 0.8314, 0.6359], ["O", 0.9674, 0.969, 0.9611], ["N", 0.2728, 0.9671, 0.8962], ["Mg", 0.0339, 0.5354, 0.8837], ["Ga", 0.5093, 0.2092, 0.94], ["O", 0.5174, 0.7939, 0.7399], ["O", 0.6495, 0.2994, 0.7509], ["O", 0.5203, 0.1817, 0.6843], ["N", 0.1685, 0.7015, 0.7368], ["O", 0.6669, 0.0458, 0.8022], ["Mg", 0.3418, 0.0121, 0.6618], ["N", 0.1654, 0.3407, 0.6371], ["O", 0.504, 0.4936, 0.6369], ["Mg", 0.0032, 0.3406, 0.6616], ["O", 0.5105, 0.0054, 0.6373], ["O", 0.1898, 0.9931, 0.6953], ["Ga", 0.8429, 0.7643, 0.9371], ["O", 0.025, 0.2467, 0.8002], ["N", 0.1468, 0.5212, 0.8473], ["O", 0.0167, 0.1618, 0.6889], ["O", 0.6926, 0.6794, 0.7393], ["Mg", 0.7911, 0.1905, 0.886], ["O", 0.3056, 0.3527, 0.8193], ["N", 0.9587, 0.7431, 0.9096], ["O", 0.6751, 0.3344, 0.9637], ["O", 0.0892, 0.1301, 0.8996], ["Mg", 0.1793, 0.5254, 0.9414], ["O", 0.8622, 0.5211, 0.7299], ["Mg", 0.4802, 0.0076, 0.8886], ["Mg", 0.7613, 0.6345, 0.7746], ["Ga", 0.0406, 0.5086, 0.7186], ["O", 0.7917, 0.0338, 0.9108], ["O", 0.3418, 0.1718, 0.6364], ["N", 0.9846, 0.3499, 0.7451], ["O", 0.502, 0.7052, 0.8022], ["O", 0.1504, 0.5138, 0.6862], ["Ga", 0.1342, 0.3324, 0.7607], ["O", 0.3346, 0.669, 0.6363], ["Mg", 0.1852, 0.1603, 0.7125], ["O", 0.1679, 0.8345, 0.9622], ["Mg", 0.4853, 0.5911, 0.7249], ["Ga", 0.1485, 0.8066, 0.9227], ["Ga", 0.6369, 0.9952, 0.9388], ["O", 0.3237, 0.3069, 0.6834], ["Ga", 0.0357, 0.5775, 0.8209], ["O", 0.2125, 0.6932, 0.7974], ["O", 0.8273, 0.1594, 0.637], ["O", 0.6573, 0.3272, 0.6357], ["Ga", 0.8688, 0.704, 0.874], ["Mg", 0.5084, 0.6776, 0.9435], ["N", 0.4325, 0.3015, 0.9123], ["Mg", 0.8178, 0.6519, 0.7087], ["Mg", 0.3546, 0.7016, 0.8297], ["O", 0.9243, 0.1772, 0.8533], ["O", 0.0149, 0.6993, 0.6833], ["O", 0.1672, 0.3282, 0.961], ["Mg", 0.4991, 0.8236, 0.6602], ["O", 0.826, 0.8559, 0.8618], ["O", 0.9169, 0.3681, 0.9081], ["N", 0.8237, 0.6645, 0.6376], ["Ga", 0.1788, 0.8253, 0.7072], ["Ga", 0.4952, 0.9276, 0.7155], ["O", 0.9964, 0.4998, 0.6352], ["N", 0.8198, 0.8166, 0.6856], ["Mg", 0.8562, 0.4133, 0.7666], ["Ga", 0.9895, 0.8503, 0.8178], ["Ga", 0.6724, 0.156, 0.6644], ["O", 0.3469, 0.8493, 0.6862], ["O", 0.159, 0.1669, 0.757], ["Ga", 0.7004, 0.3483, 0.7101], ["O", 0.1856, 0.6594, 0.9098], ["Ga", 0.836, 0.3405, 0.9443], ["Ga", 0.6667, 0.6718, 0.659], ["O", 0.4947, 0.5037, 0.9653], ["O", 0.508, 0.8555, 0.9097], ["Mg", 0.6709, 0.8422, 0.8896], ["O", 0.8334, 0.1737, 0.9628], ["Mg", 0.6716, 0.4071, 0.8291], ["N", 0.8249, 0.3145, 0.6866], ["N", 0.1259, 0.0246, 0.8394], ["Ga", 0.142, 0.3585, 0.8315], ["O", 0.6586, 0.4749, 0.6867], ["O", 0.8166, 0.6439, 0.9663], ["O", 0.931, 0.6112, 0.7876], ["Ga", 0.9908, 0.047, 0.8641], ["Ga", 0.3481, 0.3681, 0.9415], ["Mg", 0.829, 0.4898, 0.657], ["O", 0.4145, 0.978, 0.7465], ["Ga", 0.4942, 0.328, 0.6631], ["Ga", 0.1579, 0.1836, 0.6556], ["O", 0.4534, 0.1516, 0.8038], ["Ga", 0.7257, 0.863, 0.7149], ["Mg", 0.3221, 0.4963, 0.6635], ["O", 0.8356, 0.3698, 0.815], ["Mg", 0.8717, 0.1767, 0.7159], ["Mg", 0.5332, 0.5216, 0.8908], ["Mg", 0.2486, 0.1482, 0.8026], ["O", 0.372, 0.8924, 0.8455], ["Mg", 0.9694, 0.1193, 0.9356], ["Ga", 0.263, 0.1344, 0.901], ["O", 0.6248, 0.157, 0.9179], ["O", 0.6679, 0.6958, 0.9162], ["O", 0.5062, 0.0169, 0.9641], ["O", 0.818, 0.9937, 0.7463], ["O", 0.1035, 0.9132, 0.7827], ["O", 0.5024, 0.6805, 0.8631], ["Ga", 0.4319, 0.5009, 0.792], ["O", 0.6074, 0.5123, 0.8025], ["Mg", 0.6466, 0.6939, 0.832]]}, "definitions": "The barrier for holes is the channel's valence edge less the insulator's, and that for electrons is the insulator's conduction edge less the channel's. By our own rule, the glass's valence edge passes over one filled level for every 20 anions, which in oxides usually puts it 0.2 to 0.7 eV under the highest, and with nitrogen can put it further. Its conduction edge passes over up to as many empty levels that are spread over fewer than ten atoms.", "run_times": ["r²SCAN and HSE06 on the channel's crystal (8 atoms): 8 s on 16 vCPUs (Intel Xeon).", "melt, quench and vibrations of the glass with PET-MAD, 6 runs (128 atoms): 1,529 to 3,275 s each on 4 vCPUs (AMD EPYC, Intel Xeon).", "r²SCAN relaxation of the glass in the DFT code, 6 runs (128 atoms): 129 to 700 s each on 16 vCPUs (AMD EPYC, Intel Xeon).", "levels of the glass in the DFT code, once with HSE06 and twice with dielectric-dependent PBE0, 6 runs (128 atoms): 369 to 1,504 s each on 16 vCPUs (AMD EPYC, Intel Xeon).", "melt and quench of the insulator on the channel with PET-MAD, 10 runs (303 atoms): 773 to 2,758 s each on 16 vCPUs (AMD EPYC, Intel Xeon).", "r²SCAN relaxation of the stack in the DFT code, 10 runs (399 atoms): 201 to 541 s each on 16 vCPUs (AMD EPYC, Intel Xeon)."]}